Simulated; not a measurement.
{"formula": "TiFeAl2", "space_group": "F-43m", "property": "magnetic moments under pressure", "method": {"name": "r²SCAN, from cells of slightly less and more volume with the shape and atoms relaxed, at 0 K", "program": "dft", "known_error": "In our tests of r²SCAN on three strongly magnetic metals, the net moment's fall with pressure was within 12% of the measured one in two of them, but three times too small in YFe₂, and in 29 crystals whose d ln m/d ln V was 1 or more, another meta-GGA found no magnetic order in half, and typically differed by a factor of two in the rest."}, "notes": ["The remaining notes are on the crystal's structure and ground state.", "r²SCAN puts the magnetic metals Cr, Fe and Co too low in energy beside many of their compounds, so one that has been made can seem unstable, most of all where that element is among its competing phases.", "r²SCAN can give a metal moments that are too large, or that the real one lacks, and can choose the wrong order."], "caution": "The crystal's structure or ground state is in some doubt; see the notes after the results.", "values": {"log_moment_slope_with_log_volume": 4.16, "hydrostatic_bulk_modulus_GPa": 110}, "structure": {"cell": {"a": 6.036}, "sites": [["Ti", "4a", 0, 0, 0], ["Fe", "4c", 0.25, 0.25, 0.25], ["Al", "4b", 0.5, 0.5, 0.5], ["Al", "4d", 0.75, 0.75, 0.75]], "relaxed_in": "r²SCAN", "starting_structure": "a calculated one from the Open Quantum Materials Database"}, "ground_state": {"method": "r²SCAN", "program": "dft", "energy_above_hull_meV_per_atom": 87, "magnetic_order": "antiferromagnetic"}, "notes_on_the_results": {"notes": ["With 2% less and more volume (steps of 0.02 in ln V), and the shape and atoms relaxed, in the same magnetic order, the pressure changes by +2.26 and −2.14 GPa, which is a bulk modulus of 110 GPa.", "The integral of the spin density's size, which is 0.54 μB per atom, changes by −8.89% when squeezed and by +7.74% when stretched, so d ln m/d ln V is 4.16.", "The remaining notes are on the crystal's structure and ground state.", "In its magnetic order, a distortion strains the crystal by up to 0.2%, which is averaged out in the structure that is given."]}, "run_times": {"this_property": ["r²SCAN relaxation in a fixed cell, 5 runs (8 atoms, 864 k-points, spin-polarised): from 12 s (1 step) to 27 s (3 steps) on 16 vCPUs (AMD EPYC), summing to 88 s."]}}